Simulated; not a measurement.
{"formula": "Ba2Ce(CO3)3F", "space_group": "P2_1/m", "property": "magnetic ordering temperature, exchange couplings and magnons", "method": {"name": "r²SCAN+U (U = 1 eV on Ce) fit to collinear orders' energies, with a classical Monte Carlo", "program": "The DFT code and UppASD 6.0.2", "known_error": "Our tests had too few crystals with such spins to give its error."}, "notes": ["These values belong to the calculated collinear order, which may well not be the real one, and another order would have others.", "The couplings are from the energies of collinear orders, with the relaxed crystal held. 16 runs were made, in cells of up to 64 atoms. The k-meshes have 12 to 24 points.", "The remaining notes are on the crystal's structure and ground state.", "In our tests on UO₂, CeO₂ and CeF₃, the gap in r²SCAN+U was about 1 to 3 eV too narrow (against the measured gaps in Chen and Kaltsoyannis, J. Phys. Chem. C 126, 11426, 2022; Lukens et al., Chemical Science, 2023; and Itoh et al., Journal of Luminescence, 2009).", "r²SCAN+U can choose the wrong magnetic order, or give one to a crystal that really has none."], "caution": "The crystal's structure or ground state is in some doubt; see the notes after the results.", "structure": {"cell": {"a": 6.635, "b": 5.103, "c": 13.108, "beta": 102.78}, "sites": [["Ba", "2e", 0.2152, 0.25, 0.4254], ["Ba", "2e", 0.2747, 0.25, 0.0841], ["Ce", "2e", 0.2267, 0.25, 0.7391], ["C", "2e", 0.6679, 0.25, 0.3709], ["C", "2e", 0.7463, 0.25, 0.0729], ["C", "2e", 0.7861, 0.25, 0.7735], ["O", "2e", 0.6103, 0.25, 0.7984], ["O", "2e", 0.8082, 0.25, 0.3159], ["O", "2e", 0.8658, 0.25, 0.0092], ["O", "4f", 0.1206, 0.5336, 0.237], ["O", "4f", 0.3212, 0.5315, 0.8976], ["O", "4f", 0.4017, 0.5302, 0.6049], ["F", "2e", 0.983, 0.25, 0.5718]], "relaxed_in": "r²SCAN+U (U = 1 eV on Ce)", "starting_structure": "a measured one from the Crystallography Open Database"}, "values": {"curie_temperature_K": null}, "ground_state": {"method": "r²SCAN+U", "program": "dft", "energy_above_hull_meV_per_atom": 0, "magnetic_order": "ferromagnetic", "kind_of_order_is_decided_in_this_method": false}, "notes_on_the_results": {"notes": ["Because of the f moments of Ce, none of the figures below is given as a value.", "They are fitted to E = −Σ J e·e over pairs of unit vectors, so a positive J favours parallel spins. There are 7 couplings, out to 8.5 Å, which take in those of longer bonds. Of the couplings, 5 are too small to tell from none, and taken as none. The fit misses the energies by 0.00 meV per spin, where those energies span 0.02 meV per spin. The spins are Ce 1.0 μB, by the orders' net moments. Spin–orbit coupling is left out, and the functional describes the f moments of Ce badly, so what follows may be far from the truth.", "No coupling reaches 0.01 meV, so its spins are as good as free, and there are no values.", "The remaining notes are on the crystal's structure and ground state.", "The magnetic order is undecided, since the lowest states are too close to rank with confidence."]}, "run_times": {"this_property": ["r²SCAN+U single point, 16 runs (spin-polarised): from 62 s (32 atoms, 24 k-points) to 4.3 min (64 atoms, 16 k-points) on 16 vCPUs (AMD EPYC), summing to 45 min."]}}